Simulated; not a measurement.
{"formula": "Fe2Pt5Ge", "space_group": "Pbam", "property": "Bader charges", "method": {"name": "r²SCAN, with Bader's analysis of the density", "program": "our DFT code", "known_error": "In our tests on over 100 crystals, our DFT code's and VASP's mean charges of an element differed by 0.01 e in the median, and by about 0.3 e at most, in perchlorates, where our DFT code's match a calculation with all the electrons."}, "notes": ["Sites are numbered by element in the order of the structure's list, and are given only where an element's atoms differ by 0.05 e or more.", "A Bader charge is not an oxidation state: in a salt it's usually smaller, and in an alloy it also counts how the atoms share the space.", "Our own script averages the atoms' charges, and gives any maximum of the density on a bond between two like atoms of a non-metal or metalloid to those atoms.", "Electrons between the atoms, as in an electride, count as an atom's unless the density has a maximum there.", "The values leave out spin–orbit coupling.", "The remaining notes are on the crystal's structure and ground state.", "r²SCAN puts the magnetic metals Cr, Fe and Co too low in energy beside many of their compounds, so one that has been made can seem unstable, most of all where that element is among its competing phases.", "A non-collinear magnetic order, of which none was calculated, may be lower.", "r²SCAN can give a metal moments that are too large, or that the real one lacks, and can choose the wrong order."], "caution": "The crystal's structure or ground state is in some doubt; see the notes after the results.", "structure": {"cell": {"a": 5.508, "b": 10.693, "c": 3.965}, "sites": [["Fe", "4g", 0.1912, 0.1408, 0], ["Pt", "2b", 0, 0, 0.5], ["Pt", "4g", 0.2078, 0.3929, 0], ["Pt", "4h", 0.0505, 0.7398, 0.5], ["Ge", "2d", 0, 0.5, 0.5]], "relaxed_in": "r²SCAN", "starting_structure": "a calculated one from the Alexandria database"}, "values": {"mean_charges_e": {"Fe": 0.94, "Pt": -0.52, "Ge": 0.73}, "charges_of_unlike_sites_e": {"Pt1": -0.51, "Pt2": -0.54, "Pt3": -0.51}, "mean_basin_volumes_Å3": {"Fe": 9.7, "Pt": 17.2, "Ge": 11.5}}, "ground_state": {"method": "r²SCAN", "program": "our DFT code", "energy_above_hull_meV_per_atom": 58, "magnetic_order": "antiferromagnetic"}, "notes_on_the_results": {"notes": ["The remaining notes are on the crystal's structure and ground state.", "In its magnetic order, a distortion strains the crystal by up to 0.9% and shifts atoms by up to 0.01 Å, which is averaged out in the structure that is given."]}, "run_times": {"this_property": ["Our DFT code, r²SCAN single point with Bader charges (32 atoms, 192 k-points, spin-polarised): 3.4 min on 16 vCPUs (Intel Xeon)."]}}